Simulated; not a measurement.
{"series": "Core levels after adsorption of water and the alcohols, ROH, on bare Mo(110)", "what_changes": "the group R", "about": "These values are gathered from the members' own records, and the series may have further members that aren't given here. A pair of members is compared in the methods that have both. The methods disagree on it if two put it in opposite orders, each by more than any stated margin, and it's otherwise too close to tell if one is within that margin. Signs are counted likewise. A percentage is null where the mean size is within the margin. Agreement between methods doesn't show that they're right.", "quantities": [{"quantity": "O 1s binding energy from the Fermi level, in eV", "methods_and_checks": ["Plane-wave PAW DFT in VASP 6.6.1, as the difference of total energies with and without a core hole, corrected on a surface for the hole's periodic images. Each functional takes the same structure, which r²SCAN+rVV10 in our DFT code relaxed, mostly from a learned potential's proposal. Each element's binding energies are tied to one measured line, so the functionals' agreement on their size shows little, and it's their changes between members that test them. The runs have a frozen core, and on our test molecules r²SCAN's 2p shifts of Al, Si, P and S were on average 6 to 7% larger than all-electron PySCF's, by up to 0.6 eV, and some metals' were off by as large a share or more. A small shift whose initial- and final-state parts nearly cancel can be off by a larger one. A member with unlike atoms of an element gives the sort that its note names. Unless the quantity names an element, that atom can be of another element from one member to the next, as the one that binds comes first. Outside metals each face has its own zero, its vacuum level, so a change of binding energy between faces includes that of their potentials, and spectra wouldn't show it as it stands. Members can differ in their site and coverage, and their own records have the known errors."], "members": [{"member": "H2O", "note": "1s of O in H2O, bonded to 2 H, and to Mo of the surface", "r²SCAN": 533.64, "RPBE": 533.55, "PBEsol": 533.55}, {"member": "MeOH", "note": "1s of O in MeOH, bonded to H and C, and to Mo of the surface", "r²SCAN": 533.51, "RPBE": 533.46, "PBEsol": 533.49}, {"member": "EtOH", "note": "1s of O in EtOH, bonded to H and C, and to 2 Mo of the surface", "r²SCAN": 533.8, "RPBE": 533.74, "PBEsol": 533.82}, {"member": "iPrOH", "note": "1s of O in iPrOH, bonded to H and C, and to 2 Mo of the surface", "r²SCAN": 533.73, "RPBE": 533.68, "PBEsol": 533.74}, {"member": "BuOH", "note": "1s of O in BuOH, bonded to H and C, and to Mo of the surface; its sort is unchecked against measurements", "r²SCAN": 533.51, "RPBE": 533.44, "PBEsol": 533.47}, {"member": "tBuOH", "note": "1s of O in tBuOH, bonded to H and C, and to 2 Mo of the surface; its sort is unchecked against measurements", "r²SCAN": 533.41, "RPBE": 533.37, "PBEsol": 533.44}], "agreement": {"margin": 0.1, "all methods": {"on_each_member's_sign": {"agree": 6, "disagree": 0}, "on_each_pair's_order": {"agree": 8, "disagree": 0, "too_close_to_tell": 7}}, "RPBE against r²SCAN": {"on_each_member's_sign": {"agree": 6, "disagree": 0}, "on_each_pair's_order": {"agree": 9, "disagree": 0, "too_close_to_tell": 6}, "mean_difference": -0.06, "mean_absolute_difference_as_percent_of_the_mean_size": 0.0, "mean_absolute_difference_in_changes_between_members_as_percent_of_their_mean_size": 11.7}, "PBEsol against r²SCAN": {"on_each_member's_sign": {"agree": 6, "disagree": 0}, "on_each_pair's_order": {"agree": 8, "disagree": 0, "too_close_to_tell": 7}, "mean_difference": -0.015, "mean_absolute_difference_as_percent_of_the_mean_size": 0.0, "mean_absolute_difference_in_changes_between_members_as_percent_of_their_mean_size": 29.6}}}, {"quantity": "shift of the named atom's line from the free molecule's, in eV", "methods_and_checks": ["Plane-wave PAW DFT in VASP 6.6.1, as the difference of total energies with and without a core hole, corrected on a surface for the hole's periodic images. Each functional takes the same structure, which r²SCAN+rVV10 in our DFT code relaxed, mostly from a learned potential's proposal. Each element's binding energies are tied to one measured line, so the functionals' agreement on their size shows little, and it's their changes between members that test them. The runs have a frozen core, and on our test molecules r²SCAN's 2p shifts of Al, Si, P and S were on average 6 to 7% larger than all-electron PySCF's, by up to 0.6 eV, and some metals' were off by as large a share or more. A small shift whose initial- and final-state parts nearly cancel can be off by a larger one. A member with unlike atoms of an element gives the sort that its note names. Unless the quantity names an element, that atom can be of another element from one member to the next, as the one that binds comes first. Outside metals each face has its own zero, its vacuum level, so a change of binding energy between faces includes that of their potentials, and spectra wouldn't show it as it stands. Members can differ in their site and coverage, and their own records have the known errors."], "members": [{"member": "H2O", "note": "1s of O in H2O, bonded to 2 H, and to Mo of the surface; counted from free H2O's O bonded to 2 H", "r²SCAN": -1.62, "RPBE": -1.91, "PBEsol": -1.61}, {"member": "MeOH", "note": "1s of O in MeOH, bonded to H and C, and to Mo of the surface; counted from free MeOH's O bonded to H and C", "r²SCAN": -0.96, "RPBE": -1.18, "PBEsol": -0.95}, {"member": "EtOH", "note": "1s of O in EtOH, bonded to H and C, and to 2 Mo of the surface; counted from free EtOH's O bonded to H and C", "r²SCAN": -0.33, "RPBE": -0.54, "PBEsol": -0.27}, {"member": "iPrOH", "note": "1s of O in iPrOH, bonded to H and C, and to 2 Mo of the surface; counted from free iPrOH's O bonded to H and C", "r²SCAN": -0.13, "RPBE": -0.33, "PBEsol": -0.08}, {"member": "BuOH", "note": "1s of O in BuOH, bonded to H and C, and to Mo of the surface; counted from free BuOH's O bonded to H and C; its sort is unchecked against measurements", "r²SCAN": -0.5, "RPBE": -0.71, "PBEsol": -0.49}, {"member": "tBuOH", "note": "1s of O in tBuOH, bonded to H and C, and to 2 Mo of the surface; counted from free tBuOH's O bonded to H and C; its sort is unchecked against measurements", "r²SCAN": -0.23, "RPBE": -0.41, "PBEsol": -0.16}], "agreement": {"margin": 0.1, "all methods": {"on_each_member's_sign": {"agree": 5, "disagree": 0, "too_close_to_tell": 1}, "on_each_pair's_order": {"agree": 13, "disagree": 0, "too_close_to_tell": 2}}, "RPBE against r²SCAN": {"on_each_member's_sign": {"agree": 6, "disagree": 0}, "on_each_pair's_order": {"agree": 13, "disagree": 0, "too_close_to_tell": 2}, "mean_difference": -0.218, "mean_absolute_difference_as_percent_of_the_mean_size": 34.7, "mean_absolute_difference_in_changes_between_members_as_percent_of_their_mean_size": 6.2}, "PBEsol against r²SCAN": {"on_each_member's_sign": {"agree": 5, "disagree": 0, "too_close_to_tell": 1}, "on_each_pair's_order": {"agree": 13, "disagree": 0, "too_close_to_tell": 2}, "mean_difference": 0.035, "mean_absolute_difference_as_percent_of_the_mean_size": 5.6, "mean_absolute_difference_in_changes_between_members_as_percent_of_their_mean_size": 5.0}}}, {"quantity": "shift from the substrate's own line, of a surface atom that the species has changed, in eV", "methods_and_checks": ["Plane-wave PAW DFT in VASP 6.6.1, as the difference of total energies with and without a core hole, corrected on a surface for the hole's periodic images. Each functional takes the same structure, which r²SCAN+rVV10 in our DFT code relaxed, mostly from a learned potential's proposal. Each element's binding energies are tied to one measured line, so the functionals' agreement on their size shows little, and it's their changes between members that test them. The runs have a frozen core, and on our test molecules r²SCAN's 2p shifts of Al, Si, P and S were on average 6 to 7% larger than all-electron PySCF's, by up to 0.6 eV, and some metals' were off by as large a share or more. A small shift whose initial- and final-state parts nearly cancel can be off by a larger one. A member with unlike atoms of an element gives the sort that its note names. Unless the quantity names an element, that atom can be of another element from one member to the next, as the one that binds comes first. Outside metals each face has its own zero, its vacuum level, so a change of binding energy between faces includes that of their potentials, and spectra wouldn't show it as it stands. Members can differ in their site and coverage, and their own records have the known errors."], "members": [{"member": "H2O", "note": "3d5/2 of surface Mo bonded to 10 Mo, and to O of the species", "r²SCAN": -0.01, "RPBE": -0.04, "PBEsol": -0.03}, {"member": "MeOH", "note": "3d5/2 of surface Mo bonded to 10 Mo, and to O of the species", "r²SCAN": 0.01, "RPBE": -0.03, "PBEsol": -0.01}, {"member": "EtOH", "note": "3d5/2 of surface Mo bonded to 10 Mo, and to O of the species", "r²SCAN": -0.09, "RPBE": -0.12, "PBEsol": -0.1}, {"member": "iPrOH", "note": "3d5/2 of surface Mo bonded to 10 Mo, and to O of the species", "r²SCAN": -0.09, "RPBE": -0.11, "PBEsol": -0.1}, {"member": "BuOH", "note": "3d5/2 of surface Mo bonded to 10 Mo, and to O of the species; its sort is unchecked against measurements", "r²SCAN": 0.02, "RPBE": -0.02, "PBEsol": 0.0}, {"member": "tBuOH", "note": "3d5/2 of surface Mo bonded to 10 Mo, and to O of the species; its sort is unchecked against measurements", "r²SCAN": -0.1, "RPBE": -0.12, "PBEsol": -0.11}], "agreement": {"margin": 0.1, "all methods": {"on_each_member's_sign": {"agree": 0, "disagree": 0, "too_close_to_tell": 6}, "on_each_pair's_order": {"agree": 0, "disagree": 0, "too_close_to_tell": 15}}, "RPBE against r²SCAN": {"on_each_member's_sign": {"agree": 0, "disagree": 0, "too_close_to_tell": 6}, "on_each_pair's_order": {"agree": 0, "disagree": 0, "too_close_to_tell": 15}, "mean_difference": -0.03, "mean_absolute_difference_as_percent_of_the_mean_size": null, "mean_absolute_difference_in_changes_between_members_as_percent_of_their_mean_size": null}, "PBEsol against r²SCAN": {"on_each_member's_sign": {"agree": 0, "disagree": 0, "too_close_to_tell": 6}, "on_each_pair's_order": {"agree": 1, "disagree": 0, "too_close_to_tell": 14}, "mean_difference": -0.015, "mean_absolute_difference_as_percent_of_the_mean_size": null, "mean_absolute_difference_in_changes_between_members_as_percent_of_their_mean_size": null}}}, {"quantity": "C 1s binding energy from the Fermi level, in eV", "methods_and_checks": ["Plane-wave PAW DFT in VASP 6.6.1, as the difference of total energies with and without a core hole, corrected on a surface for the hole's periodic images. Each functional takes the same structure, which r²SCAN+rVV10 in our DFT code relaxed, mostly from a learned potential's proposal. Each element's binding energies are tied to one measured line, so the functionals' agreement on their size shows little, and it's their changes between members that test them. The runs have a frozen core, and on our test molecules r²SCAN's 2p shifts of Al, Si, P and S were on average 6 to 7% larger than all-electron PySCF's, by up to 0.6 eV, and some metals' were off by as large a share or more. A small shift whose initial- and final-state parts nearly cancel can be off by a larger one. A member with unlike atoms of an element gives the sort that its note names. Unless the quantity names an element, that atom can be of another element from one member to the next, as the one that binds comes first. Outside metals each face has its own zero, its vacuum level, so a change of binding energy between faces includes that of their potentials, and spectra wouldn't show it as it stands. Members can differ in their site and coverage, and their own records have the known errors."], "members": [{"member": "MeOH", "note": "1s of C in MeOH, bonded to 3 H and O", "r²SCAN": 286.64, "RPBE": 286.55, "PBEsol": 286.45}, {"member": "EtOH", "note": "1s of C in EtOH, bonded to 2 H, O and C", "r²SCAN": 286.77, "RPBE": 286.65, "PBEsol": 286.61}, {"member": "iPrOH", "note": "1s of C in iPrOH, bonded to H, O and 2 C", "r²SCAN": 286.83, "RPBE": 286.71, "PBEsol": 286.7}, {"member": "BuOH", "note": "1s of C in BuOH, bonded to 2 H, O and C; its sort is unchecked against measurements", "r²SCAN": 286.82, "RPBE": 286.71, "PBEsol": 286.66}, {"member": "tBuOH", "note": "1s of C in tBuOH, bonded to 3 C and O; its sort is unchecked against measurements", "r²SCAN": 287.13, "RPBE": 287.01, "PBEsol": 287.06}], "agreement": {"margin": 0.1, "all methods": {"on_each_member's_sign": {"agree": 5, "disagree": 0}, "on_each_pair's_order": {"agree": 6, "disagree": 0, "too_close_to_tell": 4}}, "RPBE against r²SCAN": {"on_each_member's_sign": {"agree": 5, "disagree": 0}, "on_each_pair's_order": {"agree": 6, "disagree": 0, "too_close_to_tell": 4}, "mean_difference": -0.112, "mean_absolute_difference_as_percent_of_the_mean_size": 0.0, "mean_absolute_difference_in_changes_between_members_as_percent_of_their_mean_size": 6.7}, "PBEsol against r²SCAN": {"on_each_member's_sign": {"agree": 5, "disagree": 0}, "on_each_pair's_order": {"agree": 7, "disagree": 0, "too_close_to_tell": 3}, "mean_difference": -0.142, "mean_absolute_difference_as_percent_of_the_mean_size": 0.0, "mean_absolute_difference_in_changes_between_members_as_percent_of_their_mean_size": 26.0}}}]}